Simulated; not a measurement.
{"material": "amorphous Nb₀.₆Si₀.₄O₂.₃ on monolayer MoTe₂", "family": "amorphous insulators on monolayer channels", "design": {"channel": "MoTe2", "host": "Nb", "guest": "Si", "share": 0.4, "nitrogen": 0}, "what": "one cell of amorphous Nb₀.₆Si₀.₄O₂.₃", "formula": "Nb18O69Si12", "method": "Quenched from the melt with the learned potential PET-MAD, which also gave the vibrations, and relaxed with its cell in r²SCAN (our DFT code). The gap with vibrations is from one snapshot, so its difference from the gap at rest is noisy. A gap is at Γ. It passes over one filled level for every 20 anions, and up to as many empty ones that are spread over fewer than ten atoms. The number of empty levels that are passed over is 0 in r²SCAN, 0 in HSE06, and in dielectric-dependent PBE0 0 at rest and 2 in the snapshot. So those four gaps may not all end on the same level. With no empty level passed over in each, and the same filled ones, the gaps would be 3.51, 4.57, 5.86 and 5.56 eV. Our DFT code is version 0.2.0, and VASP is version 6.6.1, in our patched build r10. PET-MAD gives forces in two ways, as the gradient of its energy and by a quicker direct prediction, which needn't agree with it. This cell was quenched with the gradient, and the glasses in the method's own check against measurements with the direct forces. The optical permittivity is from r²SCAN in VASP.", "check_against_measurements": {"summary": "This method failed its check, against 20 barriers for holes by photoemission on MoS₂ and WS₂ of one or more layers. A change of insulator was 1.31 eV off (root mean square), where 0.5 was allowed and predicting no change gives 1.28. The values were 1.0 eV off, and the worst, one each of TiO₂ and ZnO, 2.5 eV. Three changes of channel on silica were 0.95 eV off, against 0.57. Six conduction edges by internal photoemission were from 0.4 eV too low to 1.4 eV too high. These figures are from before hydrogen was tethered to the anions in the melt. The channel's gap, which the barrier for electrons subtracts, is unchecked, as are the density, the permittivity and the bonds.", "properties": {}}, "caveats": ["By our own rule, a cell is partly crystallised if its cations' strongest Bragg peak is over half a perfect crystal's. Glassy ones have 0.15 to 0.4 of it, and some lie between.", "The hybrid's gaps of these glasses can miss those of real films by about 2 eV either way. Silica's is 9.9 eV against a measured 8.9 (Afanas'ev and Stesmans, 2000)."], "quench_ps": 13.8, "partly_crystallised": false, "density_g_cm3": 3.247, "optical_permittivity_zz": 3.263, "gap_ev": {"r2scan": 3.509, "hse06": 4.567, "dielectric_dependent_pbe0": 5.859, "dielectric_dependent_pbe0_with_vibrations": 5.772}, "cations": {"Nb": {"anions_around": 5.278, "median_bond_angstrom": 1.938}, "Si": {"anions_around": 4.0, "median_bond_angstrom": 1.619}}, "largest_force_left_ev_angstrom": 0.07, "structure_from_learned_potential": {"lattice_angstrom": [[11.876, 0.0, 0.0], [0.0, 11.876, 0.0], [0.0, 0.0, 11.876]], "sites_fractional": [["O", 0.0962, 0.769, 0.9788], ["Si", 0.1169, 0.7504, 0.1143], ["O", 0.8412, 0.6555, 0.3272], ["O", 0.7665, 0.5015, 0.1802], ["Si", 0.6155, 0.223, 0.0311], ["O", 0.9511, 0.1072, 0.6861], ["O", 0.8841, 0.3623, 0.3441], ["Si", 0.9731, 0.4205, 0.6648], ["O", 0.5629, 0.9235, 0.5455], ["O", 0.635, 0.5489, 0.6875], ["Nb", 0.485, 0.9218, 0.2557], ["O", 0.3707, 0.4598, 0.093], ["O", 0.2606, 0.4914, 0.7098], ["O", 0.5157, 0.0917, 0.6753], ["O", 0.3615, 0.113, 0.8742], ["Nb", 0.8687, 0.7796, 0.4349], ["Nb", 0.5926, 0.7877, 0.0004], ["Nb", 0.3356, 0.5497, 0.5724], ["O", 0.6914, 0.3315, 0.0575], ["Nb", 0.2055, 0.1362, 0.9268], ["O", 0.3087, 0.3598, 0.2955], ["O", 0.1064, 0.3495, 0.3827], ["O", 0.2347, 0.2862, 0.8508], ["Nb", 0.8032, 0.4302, 0.9971], ["O", 0.2388, 0.6873, 0.1263], ["O", 0.6412, 0.3483, 0.3156], ["O", 0.8982, 0.5524, 0.0293], ["O", 0.3959, 0.6669, 0.6786], ["O", 0.1332, 0.0657, 0.2553], ["O", 0.5847, 0.2188, 0.8947], ["O", 0.4867, 0.523, 0.5189], ["O", 0.8158, 0.1224, 0.8711], ["Nb", 0.3656, 0.6105, 0.0601], ["O", 0.7586, 0.7384, 0.0986], ["O", 0.6095, 0.7068, 0.5436], ["O", 0.467, 0.8293, 0.9217], ["O", 0.7254, 0.8422, 0.4201], ["O", 0.6275, 0.68, 0.8806], ["O", 0.5139, 0.8048, 0.3641], ["O", 0.5065, 0.6725, 0.091], ["Si", 0.9819, 0.3384, 0.4359], ["Nb", 0.4693, 0.1883, 0.7913], ["Nb", 0.3686, 0.7661, 0.7937], ["O", 0.9795, 0.5461, 0.7175], ["O", 0.8059, 0.6725, 0.758], ["O", 0.3262, 0.9361, 0.2247], ["Si", 0.2523, 0.0459, 0.1912], ["O", 0.0809, 0.3411, 0.6958], ["Nb", 0.0692, 0.8651, 0.8582], ["Si", 0.239, 0.3244, 0.4071], ["O", 0.4223, 0.3181, 0.729], ["O", 0.244, 0.2604, 0.0536], ["O", 0.1558, 0.0001, 0.8476], ["O", 0.8935, 0.0027, 0.1271], ["O", 0.0524, 0.1819, 0.8966], ["O", 0.8967, 0.3274, 0.9397], ["O", 0.1074, 0.8738, 0.1674], ["Si", 0.6079, 0.5709, 0.5554], ["Nb", 0.354, 0.2949, 0.1516], ["O", 0.3596, 0.0173, 0.5316], ["O", 0.9651, 0.2189, 0.4972], ["O", 0.9077, 0.6898, 0.5605], ["Nb", 0.8041, 0.0119, 0.9891], ["O", 0.5683, 0.8895, 0.124], ["O", 0.4174, 0.8964, 0.7109], ["O", 0.3528, 0.6341, 0.9102], ["O", 0.9634, 0.4362, 0.5308], ["Nb", 0.7458, 0.444, 0.3342], ["O", 0.7299, 0.4891, 0.8719], ["O", 0.5409, 0.0422, 0.31], ["O", 0.6895, 0.1095, 0.0547], ["O", 0.2555, 0.6289, 0.4829], ["O", 0.9436, 0.0537, 0.3665], ["O", 0.7075, 0.9014, 0.9458], ["Si", 0.6979, 0.5997, 0.7968], ["O", 0.001, 0.7739, 0.7448], ["Nb", 0.9277, 0.2122, 0.8056], ["O", 0.9405, 0.9367, 0.9145], ["Si", 0.5991, 0.8183, 0.4692], ["O", 0.2603, 0.178, 0.6504], ["O", 0.3344, 0.1503, 0.2185], ["O", 0.2558, 0.1904, 0.4308], ["O", 0.2218, 0.7959, 0.7957], ["O", 0.0147, 0.6777, 0.1655], ["Si", 0.2557, 0.1057, 0.536], ["Nb", 0.9997, 0.9762, 0.2435], ["Si", 0.4619, 0.9801, 0.6148], ["Nb", 0.9811, 0.0598, 0.5306], ["O", 0.2211, 0.0463, 0.0569], ["Nb", 0.8565, 0.643, 0.1609], ["O", 0.9652, 0.8411, 0.3281], ["O", 0.7029, 0.5188, 0.4722], ["O", 0.2783, 0.3878, 0.5239], ["O", 0.8748, 0.3391, 0.7176], ["O", 0.1365, 0.034, 0.5324], ["Nb", 0.2444, 0.336, 0.7075], ["O", 0.9148, 0.9175, 0.532], ["Si", 0.9265, 0.6706, 0.6955], ["O", 0.4966, 0.243, 0.0941]]}, "structure_after_r2scan": {"lattice_angstrom": [[11.423, 0.158, -0.313], [0.158, 11.777, -0.307], [-0.313, -0.307, 11.853]], "sites_fractional": [["O", 0.0997, 0.7744, 0.992], ["Si", 0.1352, 0.746, 0.1231], ["O", 0.8315, 0.6312, 0.3292], ["O", 0.8203, 0.4986, 0.1672], ["Si", 0.6163, 0.2414, 0.0329], ["O", 0.94, 0.0969, 0.669], ["O", 0.8679, 0.3359, 0.3331], ["Si", 0.96, 0.4124, 0.6515], ["O", 0.5822, 0.9137, 0.5835], ["O", 0.6266, 0.5419, 0.6829], ["Nb", 0.4839, 0.9352, 0.2747], ["O", 0.3739, 0.4555, 0.1017], ["O", 0.2456, 0.5074, 0.7075], ["O", 0.5155, 0.095, 0.706], ["O", 0.3607, 0.0967, 0.8801], ["Nb", 0.8696, 0.7726, 0.4315], ["Nb", 0.5964, 0.7944, 0.0203], ["Nb", 0.3297, 0.5545, 0.5704], ["O", 0.7012, 0.3471, 0.0507], ["Nb", 0.2138, 0.1334, 0.9304], ["O", 0.3202, 0.3612, 0.3093], ["O", 0.1056, 0.3315, 0.3635], ["O", 0.2772, 0.2887, 0.8454], ["Nb", 0.8102, 0.4501, 0.9933], ["O", 0.2692, 0.6963, 0.1302], ["O", 0.625, 0.4316, 0.2678], ["O", 0.9013, 0.5816, 0.0112], ["O", 0.4028, 0.6638, 0.6784], ["O", 0.1121, 0.0695, 0.2562], ["O", 0.5514, 0.2502, 0.906], ["O", 0.4779, 0.517, 0.5037], ["O", 0.8136, 0.1281, 0.8572], ["Nb", 0.3872, 0.6034, 0.0602], ["O", 0.7594, 0.7403, 0.0963], ["O", 0.6128, 0.6942, 0.5347], ["O", 0.4455, 0.8286, 0.964], ["O", 0.725, 0.8442, 0.4329], ["O", 0.5864, 0.7022, 0.8567], ["O", 0.5026, 0.82, 0.3825], ["O", 0.5383, 0.6576, 0.0915], ["Si", 0.9806, 0.3216, 0.4196], ["Nb", 0.4388, 0.2114, 0.7928], ["Nb", 0.3898, 0.7574, 0.8104], ["O", 0.9585, 0.538, 0.7114], ["O", 0.7899, 0.6814, 0.7639], ["O", 0.3213, 0.9463, 0.2327], ["Si", 0.2357, 0.0516, 0.1943], ["O", 0.0747, 0.3379, 0.6985], ["Nb", 0.0762, 0.8556, 0.8604], ["Si", 0.2428, 0.3152, 0.4069], ["O", 0.4245, 0.3382, 0.707], ["O", 0.2464, 0.26, 0.0475], ["O", 0.1497, 0.9902, 0.8431], ["O", 0.8867, 0.0034, 0.1164], ["O", 0.0635, 0.1908, 0.8713], ["O", 0.8999, 0.3446, 0.9152], ["O", 0.1122, 0.8633, 0.1945], ["Si", 0.6062, 0.5583, 0.5485], ["Nb", 0.3587, 0.299, 0.1602], ["O", 0.3743, 0.0055, 0.5461], ["O", 0.9832, 0.2044, 0.4841], ["O", 0.8816, 0.683, 0.5604], ["Nb", 0.801, 0.0136, 0.9711], ["O", 0.5771, 0.8943, 0.1484], ["O", 0.4293, 0.8914, 0.7361], ["O", 0.368, 0.6122, 0.9101], ["O", 0.9663, 0.4239, 0.517], ["Nb", 0.7595, 0.4657, 0.326], ["O", 0.7073, 0.5134, 0.8846], ["O", 0.5382, 0.0568, 0.3383], ["O", 0.6905, 0.1229, 0.039], ["O", 0.241, 0.6336, 0.4827], ["O", 0.918, 0.0306, 0.3663], ["O", 0.693, 0.9034, 0.9424], ["Si", 0.6756, 0.6121, 0.7953], ["O", 0.9999, 0.7627, 0.7427], ["Nb", 0.921, 0.2179, 0.7942], ["O", 0.9329, 0.9323, 0.9053], ["Si", 0.5997, 0.8165, 0.4861], ["O", 0.2764, 0.1787, 0.6584], ["O", 0.3214, 0.1573, 0.2191], ["O", 0.2725, 0.1836, 0.4369], ["O", 0.2342, 0.7822, 0.8125], ["O", 0.0466, 0.6558, 0.1676], ["Si", 0.2716, 0.1024, 0.5422], ["Nb", 0.9833, 0.9645, 0.2396], ["Si", 0.4735, 0.975, 0.6451], ["Nb", 0.988, 0.0505, 0.5258], ["O", 0.2031, 0.0436, 0.0581], ["Nb", 0.8778, 0.6546, 0.1633], ["O", 0.9169, 0.8133, 0.2803], ["O", 0.7116, 0.4992, 0.4788], ["O", 0.2643, 0.3879, 0.5278], ["O", 0.8585, 0.3294, 0.6896], ["O", 0.1491, 0.0322, 0.5306], ["Nb", 0.2444, 0.3529, 0.7045], ["O", 0.9602, 0.8858, 0.5109], ["Si", 0.9084, 0.6669, 0.6956], ["O", 0.5094, 0.2481, 0.1189]]}, "run_times": ["r²SCAN and HSE06 on the channel in our DFT code, 2 runs (3 to 12 atoms): 17 to 235 s each on 16 vCPUs (AMD EPYC, Intel Xeon).", "melt and quench of the film with PET-MAD, 16 runs (154 atoms): 963 to 2,609 s each on 4 vCPUs (AMD EPYC, Intel Xeon).", "relaxation of the sheet on the film with PET-MAD and D3, 16 runs (190 atoms): 459 to 737 s each on 4 vCPUs (AMD EPYC).", "r²SCAN+rVV10 relaxation of the stack in our DFT code, 16 runs (190 atoms): 121 to 253 s each on 16 vCPUs (AMD EPYC, Intel Xeon).", "melt, quench and vibrations of the glass with PET-MAD, on its energy's gradient, 6 runs (99 atoms): 3,130 to 3,443 s each on 4 vCPUs (AMD EPYC).", "r²SCAN relaxation of the glass in our DFT code, 6 runs (99 atoms): 164 to 548 s each on 16 vCPUs (AMD EPYC, Intel Xeon).", "levels of the glass in our DFT code, once with HSE06 and twice with dielectric-dependent PBE0, 6 runs (99 atoms): 202 to 544 s each on 16 vCPUs (AMD EPYC, Intel Xeon)."]}